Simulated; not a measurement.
{"formula": "In3GaO6", "space_group": "Cmc2_1", "property": "orbital make-up of the electronic states", "method": {"name": "r²SCAN, with Löwdin's projections of the states", "program": "our DFT code", "known_error": "In our tests on 61 crystals, our DFT code and VASP agreed within 0.05 eV on a centre and 1 point on a share nine times in ten, but another choice of orbitals often changes a share by 10 to 60% of itself, and typically moves a centre by 0.1 eV, or by 0.3 for an early metal's d and 0.7 for a metal's p."}, "notes": ["Our DFT code projects the states on free atoms' orbitals, made orthogonal by Löwdin's method, and our own script averages over energy, so counts and shares are approximate.", "A shell's centre is the mean energy of the middle 80% of its filled states, over all its element's atoms, and its marks are the means around their 10% and 90% points. Its count includes its share of the bonds, so a formally empty shell has one too.", "What a shell has below the lowest energy that is counted, as in the 2s bands of N, O and F, is left out, so its count can be short.", "Energies are from the valence-band top, and states are counted down to −12 eV, or −17 for In 5s and Ga 4s. A shell may have gaps between its marks, so its centre is a mean and needn't be a level. Weight in a distant band can pull a mark far out, and the centre too.", "The shares of the highest filled and the lowest empty state are means over any states that are degenerate with them. Those within 0.3 eV can differ, since a flatter band nearby can outweigh that state.", "The rest of the states lies in shells that aren't named, such as most elements' outer s, or in no orbital, as between the atoms.", "These states are calculated without spin–orbit coupling, which would split In 5p.", "The remaining notes are on the crystal's structure and ground state.", "The gap of an oxide of Zn, Cd, In or tetravalent Sn in r²SCAN is often half the real one."], "caution": "The crystal's structure or ground state is in some doubt; see the notes after the results.", "structure": {"cell": {"a": 8.538, "b": 10.866, "c": 5.226}, "sites": [["In", "4a", 0, 0.1008, 0], ["In", "8b", 0.1937, 0.3929, 0.0565], ["Ga", "4a", 0, 0.3061, 0.5945], ["O", "4a", 0, 0.2938, 0.2469], ["O", "4a", 0, 0.4512, 0.7831], ["O", "8b", 0.1588, 0.2278, 0.7785], ["O", "8b", 0.1634, 0.0256, 0.2713]], "relaxed_in": "r²SCAN", "starting_structure": "a calculated one from the Alexandria database"}, "values": {"filled_shells": {"In 5s": {"electrons_per_atom": 0.6, "centre_eV": -4.94, "lower_mark_eV": -6.0, "upper_mark_eV": -3.1}, "In 5p": {"electrons_per_atom": 0.7, "centre_eV": -3.18, "lower_mark_eV": -4.8, "upper_mark_eV": -1.5}, "Ga 4s": {"electrons_per_atom": 0.5, "centre_eV": -5.6, "lower_mark_eV": -6.3, "upper_mark_eV": -3.9}, "Ga 4p": {"electrons_per_atom": 0.7, "centre_eV": -3.55, "lower_mark_eV": -5.3, "upper_mark_eV": -1.7}, "O 2p": {"electrons_per_atom": 4.9, "centre_eV": -2.42, "lower_mark_eV": -5.1, "upper_mark_eV": -0.7}}, "shares_within_0.3_eV_of_the_valence_band_top_percent": {"O 2p": 96, "In 5p": 1, "the rest": 3}, "shares_within_0.3_eV_of_the_conduction_band_bottom_percent": {"In 5s": 50, "Ga 4s": 10, "O 2p": 8, "In 5p": 3, "Ga 4p": 1, "the rest": 28}, "shares_of_the_highest_filled_state_percent": {"O 2p": 97, "the rest": 3}, "shares_of_the_lowest_empty_state_percent": {"In 5s": 56, "Ga 4s": 11, "O 2p": 2, "Ga 4p": 1, "the rest": 29}}, "ground_state": {"method": "r²SCAN", "program": "our DFT code", "energy_above_hull_meV_per_atom": 83, "magnetic_order": "none"}, "notes_on_the_results": {"notes": ["The remaining notes are on the crystal's structure and ground state.", "Another structure of this formula, one from Alexandria in space group R-3, lies 64 meV per atom below the crystal."]}, "run_times": {"this_property": ["Our DFT code, r²SCAN single point with density of states (20 atoms, 80 k-points, 891-point k-mesh for the density of states): 40 s on 16 vCPUs (AMD EPYC)."]}}